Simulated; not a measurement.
{"formula": "MnPd4", "space_group": "I4/m", "property": "Bader charges", "method": {"name": "r²SCAN, with Bader's analysis of the density", "program": "our DFT code", "known_error": "In our tests on over 100 crystals, our DFT code's and VASP's mean charges of an element differed by 0.01 e in the median, and by about 0.3 e at most, in perchlorates, where our DFT code's match a calculation with all the electrons."}, "notes": ["A Bader charge is not an oxidation state: in a salt it's usually smaller, and in an alloy it also counts how the atoms share the space.", "Our own script averages the atoms' charges, and gives any maximum of the density on a bond between two like atoms of a non-metal or metalloid to those atoms.", "Electrons between the atoms, as in an electride, count as an atom's unless the density has a maximum there.", "The remaining notes are on the crystal's structure and ground state.", "A non-collinear magnetic order, of which none was calculated, may be lower.", "r²SCAN can give a metal moments that are too large, or that the real one lacks, and can choose the wrong order."], "values": {"mean_charges_e": {"Mn": 0.97, "Pd": -0.24}, "mean_basin_volumes_Å3": {"Mn": 10.9, "Pd": 15.9}}, "structure": {"cell": {"a": 6.155, "c": 3.932}, "sites": [["Mn", "2a", 0, 0, 0], ["Pd", "8h", 0.2009, 0.3988, 0]], "relaxed_in": "r²SCAN", "starting_structure": "a calculated one, made by putting other elements into a structure from the Materials Project or the Crystallography Open Database and relaxing it with the learned potential PET-OMat"}, "ground_state": {"method": "r²SCAN", "program": "our DFT code", "energy_above_hull_meV_per_atom": 9, "magnetic_order": "antiferromagnetic"}, "run_times": {"this_property": ["Our DFT code, r²SCAN single point with Bader charges (10 atoms, 576 k-points, spin-polarised): 28 s on 16 vCPUs (AMD EPYC)."]}}